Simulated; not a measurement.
{"formula": "Pr2NiO4", "space_group": "Cmce", "property": "Bader charges", "method": {"name": "r²SCAN+U (U = 2.4 eV on Ni), with Bader's analysis of the density", "program": "our DFT code", "known_error": "In our tests on ten compounds of lanthanides with 4f in the core, our DFT code's charge on the lanthanide was 0.03 to 0.08 e higher than VASP's, and no other element's differed by more."}, "notes": ["A Bader charge is not an oxidation state: in a salt it's usually smaller, and in an alloy it also counts how the atoms share the space.", "Our own script averages the atoms' charges, and gives any maximum of the density on a bond between two like atoms of a non-metal or metalloid to those atoms.", "The remaining notes are on the crystal's structure and ground state.", "Pr is calculated as trivalent, with its 4f electrons held in the core, so their moment and levels are left out. Its PAW file is pslibrary's, regenerated with an added f projector that was set by agreement with VASP.", "Pr's filled 4f level can really lie above the anions' bands, and narrow the gap greatly.", "In our tests on oxides of divalent Mn or Ni, the gap in r²SCAN with a U was mostly too narrow, by up to 1.8 eV.", "r²SCAN+U can choose the wrong magnetic order, or give one to a crystal that really has none."], "structure": {"cell": {"a": 5.401, "b": 12.328, "c": 5.614}, "sites": [["Pr", "8f", 0, 0.1362, 0.4849], ["Ni", "4a", 0, 0, 0], ["O", "8e", 0.25, 0.4849, 0.25], ["O", "8f", 0, 0.1775, 0.0576]], "relaxed_in": "r²SCAN+U (U = 2.4 eV on Ni)", "starting_structure": "a measured one from the Crystallography Open Database"}, "values": {"mean_charges_e": {"Pr": 2.16, "Ni": 1.26, "O": -1.4}, "mean_basin_volumes_Å3": {"Pr": 17.0, "Ni": 8.0, "O": 12.9}}, "ground_state": {"method": "r²SCAN+U", "program": "our DFT code", "energy_above_hull_meV_per_atom": 11, "magnetic_order_without_4f_moments": "antiferromagnetic"}, "run_times": {"this_property": ["Our DFT code, r²SCAN+U single point with Bader charges (14 atoms, 200 k-points, spin-polarised): 27 s on 16 vCPUs (AMD EPYC)."]}}